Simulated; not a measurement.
{"material": "P-62m Pd₂Si(10-10) on P2₁/m TaSe₃(10-2)", "family": "joints between two conductors", "design": {"substrate": "TaSe3", "film": "Pd2Si", "fit": 1}, "method": "One abrupt interface between two stoichiometric slabs in vacuum, at 0 K, with the film strained to the substrate. Indices are on the axes of each space group's standard setting. Each crystal was relaxed beforehand in r²SCAN+rVV10 in VASP. The learned potential PET-MAD ranked its faces and endings, and with D3 chose the arrangement, and but for magnetic metals and some other magnets set the film's thinning and inner displacements and each slab's far face, which DFT holds as they are. r²SCAN+rVV10 in our DFT code (PAW, 480 eV, dipole correction) relaxed up to 6 Å on each side of the interface, and the same atoms of each slab alone, for up to three pairs of endings. The values are those of the pair whose joined cell has the lowest energy in that DFT, once their unlike far faces are allowed for. The joined cells have the same atoms, and what one far face costs more than another is taken from single points of the same method, on slabs as wide as one repeat of the ending, which have those far faces, as the potential relaxed them, under the same top.", "check_against_measurements": {"summary": "The works were compared with published values for 30 pairs. The 6 pairs of solid elements, whose values rest on estimated surface energies, were 0.27 J/m² off (root mean square), but the 24 of a metal on a carbide, nitride or boride, mostly measured as liquid drops and then raised by 28% (the median by which the solid metals' calculated surface energies exceed their liquids' measured surface tensions), were 1.3 J/m² too high on average, and their differences hardly beat predicting none (1.15 against 1.26 J/m²). The work functions of 41 faces, nearly all of elements, were 0.31 eV off, and 0.11 eV too low on average. Works between other compounds, and the distance, are unchecked. About a fifth of the library was added after this comparison: most of its magnets, ordered alloys and semimetals, every crystal of over 24 atoms, and those with Pr, Nd or a noble gas.", "properties": {"work of separation": {"bar": "missed, with an error in a change of 1.18 J/m², against a bar of 0.45 and 1.44 for predicting no change", "least_change_taken_as_resolved": "1.45 J/m²"}, "contact potential": {"bar": "missed, with an error in a change of 0.41 eV, against a bar of 0.30 and 0.82 for predicting no change", "least_change_taken_as_resolved": "0.45 eV"}}}, "warnings": ["Nothing tests how far the two crystals would react in time, or whether this interface could be grown. Other faces, endings or oxygen contents can give very different values."], "caution": "Some of these results are doubtful; see the notes after them.", "substrate": {"formula": "TaSe3", "space_group": "P2_1/m", "lattice_lengths_A": [9.876, 3.516, 10.539], "face": "(10-2)", "cells_in_the_ending": 1, "outer_planes_before_relaxing": "Se, Se₂ at 1.3 Å, Ta at 1.9 Å, TaSe at 2.6 Å (the cut goes through a plane of TaSe₂, and leaves it partly filled, with Se)", "on_the_relaxed_bare_face": "each element's outermost atom lies at a depth of 0.0 Å for Se and 1.9 Å for Ta", "bare_work_function_eV": 5.38}, "film": {"formula": "Pd2Si", "space_group": "P-62m", "lattice_lengths_A": [6.466, 6.466, 3.492], "face": "(10-10)", "cells_in_the_ending": 1, "outer_planes_before_relaxing": "Pd₂Si, Pd at 1.5 Å, Si at 1.9 Å, Pd at 2.2 Å", "on_the_relaxed_bare_face": "each element's outermost atom lies at a depth of 0.0 Å for Pd and 0.1 Å for Si", "note": "The lattice lengths are the unstrained crystal's, and the bare levels the strained film's.", "bare_work_function_eV": 4.69}, "fit": "3 cells of Pd₂Si(10-10) on 1 of TaSe₃(10-2), with [0001] along [010], in 68.7 Å² and 129 atoms; the film is strained by +0.8% and +0.7% in the plane and −0.8% along its normal", "values": {"work_of_separation_J_per_m2": 0.61, "shortest_distance_across_A": 2.35, "contact_potential_eV": -0.69}, "standard_errors": {}, "definitions": {"work_of_separation_J_per_m2": "The energy to part the interface into two relaxed slabs, with the film still strained.", "shortest_distance_across_A": "The shortest distance between an atom of the substrate and one of the film.", "contact_potential_eV": "The film's work function less the substrate's, on the bare faces that join."}, "search": ["the learned potential PET-MAD, with D3's dispersion, relaxed 48 placings of 3 pairs of endings, and has a work of separation of 0.78 J/m² for this one", "TaSe₃ ends, before relaxing and in one cell of its face, in Se, Se₂ at 1.3 Å, Ta at 1.9 Å, TaSe at 2.6 Å (the cut goes through a plane of TaSe₂, and leaves it partly filled, with Se)", "Pd₂Si ends, before relaxing and in one cell of its face, in Pd₂Si, Pd at 1.5 Å, Si at 1.9 Å, Pd at 2.2 Å"], "other_endings": null, "bonding": "shortest distance across 2.35 Å (Si–Se, the film's atom first); contacts within 1.17 times their covalent radii and 0.7 Å of both atoms' shortest: Si–Se 1.5 per nm² at 2.35 Å, Pd–Se 7.3 per nm² at 2.58–2.69 Å, Pd–Ta 1.5 per nm² at 3.33 Å", "structure": {"cell_A": [[3.516, 0.0, 0.0], [0.0, 19.546, 0.0], [0.0, 0.0, 48.0]], "symbols": "Se Se Se Ta Se Ta Se Se Se Se Se Ta Se Ta Se Se Se Se Ta Se Ta Se Se Se Se Se Se Ta Se Ta Se Se Se Se Ta Se Ta Se Se Se Se Se Ta Se Ta Se Se Se Pd Si Pd Pd Si Pd Pd Pd Si Pd Si Pd Pd Si Pd Pd Pd Si Pd Si Pd Pd Si Pd Pd Pd Si Pd Si Pd Pd Si Pd Pd Pd Si Pd Si Pd Pd Si Pd Pd Pd Si Pd Si Pd Pd Si Pd Pd Pd Si Pd Si Pd Pd Si Pd Pd Pd Si Pd Si Pd Pd Si Pd Pd Pd Si Pd Si Pd Pd Si Pd Pd Pd Si", "substrate_atoms": 48, "positions_from_the_learned_potential_A": [[2.64, 12.66, 6.88], [0.88, 15.17, 8.1], [2.64, 10.56, 8.31], [0.88, 12.5, 8.81], [0.88, 18.19, 9.16], [2.64, 16.39, 9.68], [2.64, 8.48, 10.05], [2.64, 13.71, 10.38], [0.88, 11.16, 11.2], [0.88, 16.37, 11.63], [2.64, 1.48, 11.94], [0.88, 8.43, 12.0], [2.64, 6.45, 12.09], [2.64, 12.39, 12.77], [0.88, 3.98, 13.14], [0.88, 14.33, 13.24], [2.64, 18.98, 13.39], [2.64, 9.74, 13.48], [0.88, 1.35, 13.89], [0.88, 7.27, 14.58], [2.64, 5.29, 14.65], [0.88, 12.18, 14.68], [2.64, 16.94, 15.14], [2.64, 2.59, 15.45], [0.88, 0.05, 16.31], [0.88, 5.24, 16.62], [2.64, 10.0, 17.08], [0.88, 16.89, 17.11], [2.64, 14.91, 17.18], [2.64, 1.27, 17.84], [0.88, 12.56, 18.31], [0.88, 3.2, 18.28], [2.64, 8.13, 18.5], [2.63, 18.19, 18.6], [0.88, 10.03, 19.09], [0.87, 15.83, 19.75], [2.64, 13.87, 19.82], [0.88, 1.08, 19.75], [2.64, 3.9, 21.14], [2.64, 11.22, 20.67], [0.88, 8.62, 21.38], [0.88, 13.97, 21.76], [0.88, 3.45, 22.94], [2.64, 1.67, 23.76], [2.64, 9.8, 23.04], [0.88, 11.69, 23.59], [2.64, 5.18, 23.89], [0.88, 8.31, 24.31], [0.9, 13.86, 41.12], [0.9, 18.0, 40.71], [2.66, 16.15, 40.44], [2.66, 12.65, 39.32], [0.9, 14.74, 39.01], [0.9, 17.09, 38.49], [2.66, 15.39, 37.06], [0.9, 13.21, 37.14], [2.66, 18.01, 37.08], [0.9, 17.14, 35.65], [0.9, 14.75, 35.27], [2.66, 12.76, 34.92], [2.66, 16.02, 33.75], [0.9, 11.49, 33.41], [0.9, 13.88, 33.03], [2.66, 12.16, 31.56], [0.9, 16.45, 31.56], [2.66, 14.74, 31.56], [0.9, 13.93, 30.07], [0.9, 17.98, 29.71], [2.66, 16.1, 29.4], [2.66, 12.89, 28.14], [0.9, 14.67, 27.74], [0.9, 17.09, 27.45], [2.66, 15.34, 26.21], [0.9, 13.03, 25.85], [2.66, 17.84, 26.03], [0.9, 7.35, 41.12], [0.9, 11.48, 40.71], [2.66, 9.63, 40.44], [2.66, 6.13, 39.32], [0.9, 8.22, 39.01], [0.9, 10.57, 38.49], [2.66, 8.88, 37.06], [0.9, 6.7, 37.14], [2.66, 11.5, 37.08], [0.9, 10.62, 35.65], [0.9, 8.23, 35.27], [2.66, 6.25, 34.92], [2.66, 9.51, 33.75], [0.9, 4.97, 33.41], [0.9, 7.36, 33.03], [2.66, 5.64, 31.56], [0.9, 9.94, 31.56], [2.66, 8.22, 31.56], [0.9, 7.37, 30.13], [0.9, 11.55, 29.79], [2.66, 9.51, 29.4], [2.66, 6.06, 28.42], [0.89, 8.32, 27.96], [0.9, 10.7, 27.58], [2.66, 9.01, 26.21], [0.9, 6.65, 26.3], [2.66, 11.42, 26.09], [0.9, 0.83, 41.12], [0.9, 4.96, 40.71], [2.66, 3.12, 40.44], [2.66, 19.16, 39.32], [0.9, 1.71, 39.01], [0.9, 4.06, 38.49], [2.66, 2.36, 37.06], [0.9, 0.18, 37.14], [2.66, 4.98, 37.08], [0.9, 4.11, 35.65], [0.9, 1.72, 35.27], [2.66, 19.28, 34.92], [2.66, 2.99, 33.75], [0.9, 18.0, 33.41], [0.9, 0.85, 33.03], [2.66, 18.67, 31.56], [0.9, 3.42, 31.56], [2.66, 1.71, 31.56], [0.9, 0.81, 30.09], [0.91, 4.94, 29.76], [2.66, 2.92, 29.35], [2.66, 19.23, 28.18], [0.9, 1.56, 27.81], [0.9, 4.02, 27.48], [2.66, 2.22, 26.27], [0.9, 19.48, 25.89], [2.66, 4.89, 26.2]], "relaxed_positions_A": [[2.64, 12.66, 6.88], [0.88, 15.17, 8.1], [2.64, 10.56, 8.31], [0.88, 12.5, 8.81], [0.88, 18.19, 9.16], [2.64, 16.39, 9.68], [2.64, 8.48, 10.05], [2.64, 13.71, 10.38], [0.88, 11.16, 11.2], [0.88, 16.37, 11.63], [2.64, 1.48, 11.94], [0.88, 8.43, 12.0], [2.64, 6.45, 12.09], [2.64, 12.39, 12.77], [0.88, 3.98, 13.14], [0.88, 14.33, 13.24], [2.64, 18.98, 13.39], [2.64, 9.74, 13.48], [0.88, 1.35, 13.89], [0.88, 7.27, 14.58], [2.64, 5.29, 14.65], [0.88, 12.18, 14.68], [2.64, 16.94, 15.14], [2.64, 2.59, 15.45], [0.88, 0.05, 16.31], [0.88, 5.24, 16.62], [2.64, 10.0, 17.08], [0.88, 16.89, 17.11], [2.64, 14.91, 17.18], [2.64, 1.26, 17.86], [0.88, 12.56, 18.28], [0.88, 3.2, 18.27], [2.64, 8.14, 18.51], [2.64, 18.14, 18.6], [0.88, 10.03, 19.1], [0.88, 15.75, 19.98], [2.64, 13.8, 19.78], [0.88, 1.02, 19.77], [2.64, 3.84, 21.12], [2.64, 11.21, 20.65], [0.88, 8.65, 21.44], [0.88, 13.91, 21.76], [0.88, 3.48, 22.93], [2.64, 1.7, 23.76], [2.64, 9.86, 23.06], [0.88, 11.78, 23.55], [2.64, 5.21, 23.85], [0.88, 8.37, 24.34], [0.89, 13.9, 41.16], [0.89, 18.03, 40.74], [2.66, 16.18, 40.47], [2.65, 12.68, 39.35], [0.9, 14.77, 39.04], [0.9, 17.12, 38.52], [2.65, 15.43, 37.09], [0.9, 13.25, 37.18], [2.65, 18.05, 37.11], [0.9, 17.17, 35.68], [0.89, 14.78, 35.3], [2.65, 12.8, 34.96], [2.65, 16.06, 33.78], [0.89, 11.52, 33.44], [0.9, 13.91, 33.06], [2.65, 12.19, 31.59], [0.9, 16.49, 31.59], [2.65, 14.77, 31.59], [0.9, 13.93, 30.1], [0.9, 18.02, 29.75], [2.65, 16.1, 29.42], [2.65, 12.89, 28.14], [0.9, 14.68, 27.79], [0.9, 17.14, 27.5], [2.65, 15.37, 26.31], [0.89, 13.05, 25.88], [2.65, 17.88, 26.09], [0.89, 7.38, 41.16], [0.89, 11.52, 40.74], [2.66, 9.67, 40.47], [2.65, 6.17, 39.35], [0.9, 8.26, 39.04], [0.9, 10.61, 38.52], [2.65, 8.91, 37.09], [0.9, 6.73, 37.18], [2.65, 11.53, 37.11], [0.9, 10.66, 35.68], [0.89, 8.27, 35.3], [2.65, 6.28, 34.96], [2.65, 9.54, 33.78], [0.89, 5.01, 33.44], [0.9, 7.4, 33.06], [2.65, 5.68, 31.59], [0.9, 9.97, 31.59], [2.65, 8.26, 31.59], [0.9, 7.41, 30.16], [0.9, 11.57, 29.79], [2.65, 9.54, 29.43], [2.65, 6.08, 28.44], [0.89, 8.33, 27.98], [0.89, 10.72, 27.58], [2.65, 8.99, 26.27], [0.89, 6.68, 26.29], [2.65, 11.42, 26.04], [0.89, 0.87, 41.16], [0.89, 5.0, 40.74], [2.66, 3.15, 40.47], [2.65, 19.2, 39.35], [0.9, 1.74, 39.04], [0.9, 4.09, 38.52], [2.65, 2.4, 37.09], [0.9, 0.22, 37.18], [2.65, 5.02, 37.11], [0.9, 4.14, 35.68], [0.89, 1.75, 35.3], [2.65, 19.32, 34.96], [2.65, 3.03, 33.78], [0.89, 18.04, 33.44], [0.9, 0.88, 33.06], [2.65, 18.71, 31.59], [0.9, 3.46, 31.59], [2.65, 1.74, 31.59], [0.9, 0.86, 30.12], [0.9, 4.97, 29.78], [2.65, 2.95, 29.38], [2.65, 19.27, 28.21], [0.9, 1.63, 27.84], [0.89, 4.07, 27.49], [2.65, 2.27, 26.28], [0.9, 19.52, 25.94], [2.65, 4.92, 26.19]], "largest_force_eV_per_A": 0.045}, "notes_on_the_results": {"warnings": ["The joined cell has rearranged, moving an atom of Se in TaSe₃ by 2.6 Å, and another search could end elsewhere.", "The comparison with measurements ranked the pairs of endings by their works of separation less the learned potential's costs of cutting their faces, and wasn't repeated with this ranking."], "why_null": "Values of other_endings that aren't known to be sound are left out."}, "run_times": ["structure search with the learned potential PET-MAD and D3 (129 atoms): 283 s on 16 vCPUs (AMD EPYC).", "r²SCAN+rVV10 relaxation of a slab in our DFT code, 7 runs (48 to 129 atoms): 166 to 1,658 s each on 16 vCPUs (AMD EPYC).", "r²SCAN+rVV10 single point of a slab in our DFT code, 7 runs (48 to 129 atoms): 103 to 552 s each on 16 vCPUs (AMD EPYC, Intel Xeon).", "r²SCAN+rVV10 single points of two or three slabs that differ in their far faces, for the ranking, in our DFT code, 2 runs (27 to 36 atoms): 285 to 335 s each on 16 vCPUs (Intel Xeon)."]}